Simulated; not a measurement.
{"material": "LaScO₃/Y₀.₅Bi₀.₅InO₃ on LaInO₃(001)", "family": "junctions of perovskite oxides", "design": {"substrate": "LaInO3", "face": "001", "first": "LaScO3", "second": "Y0.5Bi0.5InO3"}, "junction": "LaScO₃/Y₀.₅Bi₀.₅InO₃ on LaInO₃(001)", "structure": "perovskite", "substrate": "LaInO₃", "face": "(001)", "method": {"program": "dft", "version": "0.2.0 for most permittivities and relaxations of superlattices", "settings": "PAW at 520 eV. Each layer is relaxed in r²SCAN as a strained bulk crystal. Its band edges are those of a dielectric-dependent hybrid, which is PBE0 with its share of exact exchange set once to the inverse of the layer's electronic permittivity in r²SCAN. r²SCAN adds the shifts from a finer k-mesh and from spin–orbit coupling. The potentials at the atoms of an r²SCAN superlattice line up the two layers, whose middles are held while the interfaces relax, and the barriers are the mean of its two interfaces'."}, "check_against_measurements": {"summary": "The barrier for holes was compared with five measured junctions (Schafranek et al., 2011; Treske et al., 2015; Baniecki et al., 2017; Kim et al., 2019; Hoffmann et al., 2026), which are too few for a verdict. Two of the five are photoemission values that their authors think 0.3 and 0.4 eV too small, and two more junctions were left out since laboratories disagree. Its mean error was 0.58 eV in a value, more than the measured values' mean size of 0.34 eV, and 0.43 eV in a change between two junctions, which beats predicting no change (0.73 eV) only through one of the five. Two barriers calculated as 1.1 eV were measured as 0.16 and 0.30 eV, and one calculated as −0.54 eV as 0.15 eV. HSE06, which hadn't been chosen beforehand, did better on the same five, with 0.37 eV in a value and 0.16 eV in a change. The barrier for electrons did worse than predicting no change, with a mean error of 1.2 eV on six junctions, whose values were derived from valence offsets and gaps, or from tunnelling fits that their authors call underestimates (Kim et al., 2017 and 2019; Cho et al., 2021). Alloys and the gaps are unchecked.", "properties": {"barrier for holes": {"bar": "missed, with too few cases, an error in a change of 0.43 eV, against a bar of 0.35 and 0.73 for predicting no change, and an error in a value of 0.58 eV, against a bar of 0.17", "least_change_taken_as_resolved": "0.75 eV"}}, "failed": {"barrier for electrons": "an error in a change of 0.83 eV, against a bar of 0.13 and 0.27 for predicting no change"}}, "warnings": "An alloy is one small ordered cell, the interfaces are undoped, and the atoms don't vibrate. Whether a layer could be grown, or would relax its strain, separate or take another structure, is untested. Each bulk layer keeps a centre of inversion, so a ferroelectric is calculated unpolarised. The superlattice's free planes can polarise. In five junctions with a titanate, barring their moves in the plane changed the r²SCAN line-up by up to 0.05 eV. Relaxed in the DFT code's r²SCAN, eleven alloys' lattice constants lay from 0.1% below to 0.8% above the interpolated ones, so an alloy's strains can be out by that much. Two B cations in equal amounts are in rock-salt order, whose gap may be far from a random alloy's. The layers share an AO plane at one interface and a BO₂ plane at the other, and the barriers are the mean of the two. Those planes leave no charge even where the cations' valences differ, so any electron gas is left out.", "definitions": "The barrier for electrons is the second layer's conduction edge less the first's, and that for holes is the first's valence edge less the second's. Of the four methods, the last is the result, and the only one that the check against measurements speaks of. The substrate only sets the lattice in the plane. Strain is positive under tension, against a lattice that in an alloy is interpolated linearly between calculated ones.", "barriers_from_the_first_layer_into_the_second_eV": {"r²SCAN": {"electrons": -0.54, "holes": -0.324}, "HSE06": {"electrons": -0.996, "holes": -0.469}, "dielectric-dependent hybrid": {"electrons": -1.024, "holes": -0.543}, "that hybrid with spin–orbit coupling": {"electrons": -1.364, "holes": -0.522}}, "calculated_alignment": "straddling (type I)", "layers": [{"material": "LaScO₃", "is_an_ordered_model_of_an_alloy": false, "strains_along_the_cell_vectors_in_the_plane_percent": [1.85, 1.85], "principal_strains_in_the_plane_percent": [1.85, 1.85], "strain_along_the_growth_percent": -1.52, "mean_bonds_A": {"Sc–O": 2.123}, "mean_B_O_B_angles_degrees": {"in the plane": 149.7, "across the plane": 145.3}, "electronic_permittivity_r2scan": 4.63, "share_of_exact_exchange": 0.216, "orbitals_of_the_edges_r2scan": {"valence": {"O 2p": 0.976, "La 5p": 0.006, "La 5d": 0.01}, "conduction": {"O 2p": 0.02, "Sc 3d": 0.629, "La 5d": 0.094, "La 4f": 0.256}}, "gap_eV": {"r²SCAN": 4.328, "HSE06": 5.658, "dielectric-dependent hybrid": 6.055, "that hybrid with spin–orbit coupling": 6.049}, "structure_before_relaxing_A": {"symbols": ["O", "O", "O", "O", "O", "O", "O", "O", "O", "O", "O", "O", "Sc", "Sc", "Sc", "Sc", "La", "La", "La", "La"], "cell": [[5.839, 0.0, 0.0], [0.0, 5.839, 0.0], [0.0, 0.0, 8.018373]], "positions": [[1.313775, 1.605725, -0.200476], [4.233275, 1.313775, 0.200476], [1.605725, 4.525225, -0.200476], [4.525225, 4.233275, 0.200476], [0.291925, 0.0, 2.004593], [2.627575, 2.9195, 2.004593], [1.313775, 1.605725, 4.209663], [4.233275, 1.313775, 3.80871], [1.605725, 4.525225, 4.209663], [4.525225, 4.233275, 3.80871], [-0.291925, 0.0, 6.01378], [3.211425, 2.9195, 6.01378], [0.0, 0.0, 0.0], [2.9195, 2.9195, 0.0], [0.0, 0.0, 4.009186], [2.9195, 2.9195, 4.009186], [2.9195, 0.0, 2.004593], [0.0, 2.9195, 2.004593], [2.9195, 0.0, 6.01378], [0.0, 2.9195, 6.01378]]}, "structure_after_relaxing_A": {"symbols": ["O", "O", "O", "O", "O", "O", "O", "O", "O", "O", "O", "O", "Sc", "Sc", "Sc", "Sc", "La", "La", "La", "La"], "cell": [[5.839, 0.0, 0.0], [0.0, 5.839, 0.0], [0.0, 0.0, 7.983397]], "positions": [[1.202129, 1.728747, 7.567553], [4.121629, 1.190753, 0.415844], [1.717371, 4.648247, 7.567553], [4.636871, 4.110253, 0.415844], [0.590585, 0.202235, 1.995849], [2.328915, 3.121735, 1.995849], [1.202129, 1.728747, 4.407543], [4.121629, 1.190753, 3.575854], [1.717371, 4.648247, 4.407543], [4.636871, 4.110253, 3.575854], [5.248415, -0.202235, 5.987548], [3.510085, 2.717265, 5.987548], [0.0, 0.0, -0.0], [2.9195, 2.9195, -0.0], [-0.0, -0.0, 3.991699], [2.9195, 2.9195, 3.991699], [2.965991, -0.24694, 1.995849], [-0.046491, 2.67256, 1.995849], [2.873009, 0.24694, 5.987548], [0.046491, 3.16644, 5.987548]]}}, {"material": "Y₀.₅Bi₀.₅InO₃", "is_an_ordered_model_of_an_alloy": true, "strains_along_the_cell_vectors_in_the_plane_percent": [1.83, 1.83], "principal_strains_in_the_plane_percent": [1.83, 1.83], "strain_along_the_growth_percent": -1.92, "mean_bonds_A": {"In–O": 2.187}, "mean_B_O_B_angles_degrees": {"in the plane": 139.8, "across the plane": 133.5}, "electronic_permittivity_r2scan": 5.04, "share_of_exact_exchange": 0.198, "orbitals_of_the_edges_r2scan": {"valence": {"O 2s": 0.005, "O 2p": 0.825, "Y 4d": 0.017, "Bi 6s": 0.132, "Bi 6p": 0.01}, "conduction": {"O 2s": 0.161, "O 2p": 0.166, "In 5s": 0.39, "In 5p": 0.026, "Y 5s": 0.069, "Y 4d": 0.016, "Bi 6s": 0.033, "Bi 6p": 0.136}}, "gap_eV": {"r²SCAN": 3.464, "HSE06": 4.193, "dielectric-dependent hybrid": 4.489, "that hybrid with spin–orbit coupling": 4.164}, "structure_before_relaxing_A": {"symbols": ["O", "O", "O", "O", "O", "O", "O", "O", "O", "O", "O", "O", "In", "In", "In", "In", "Y", "Bi", "Y", "Bi"], "cell": [[5.839, 0.0, 0.0], [0.0, 5.839, 0.0], [0.0, 0.0, 8.02119]], "positions": [[1.313775, 1.605725, -0.200532], [4.233275, 1.313775, 0.200532], [1.605725, 4.525225, -0.200532], [4.525225, 4.233275, 0.200532], [0.291946, 0.0, 2.005298], [2.627554, 2.9195, 2.005298], [1.313775, 1.605725, 4.211127], [4.233275, 1.313775, 3.810063], [1.605725, 4.525225, 4.211127], [4.525225, 4.233275, 3.810063], [-0.291946, 0.0, 6.015893], [3.211446, 2.9195, 6.015893], [0.0, 0.0, 0.0], [2.9195, 2.9195, 0.0], [0.0, 0.0, 4.010595], [2.9195, 2.9195, 4.010595], [2.9195, 0.0, 2.005298], [0.0, 2.9195, 2.005298], [2.9195, 0.0, 6.015893], [0.0, 2.9195, 6.015893]]}, "structure_after_relaxing_A": {"symbols": ["O", "O", "O", "O", "O", "O", "O", "O", "O", "O", "O", "O", "In", "In", "In", "In", "Y", "Bi", "Y", "Bi"], "cell": [[5.839, 0.0, 0.0], [0.0, 5.839, 0.0], [0.0, 0.0, 7.953524]], "positions": [[1.106621, 1.799785, 7.40239], [3.927468, 1.046684, 0.470526], [1.911532, 4.792316, 7.482998], [4.732379, 4.039215, 0.551134], [0.801392, 0.252334, 1.988381], [2.146832, 3.318208, 1.988381], [1.106621, 1.799785, 4.527896], [3.927468, 1.046684, 3.506236], [1.911532, 4.792316, 4.447288], [4.732379, 4.039215, 3.425628], [5.037608, -0.252334, 5.965143], [3.692168, 2.520792, 5.965143], [0.0, 0.0, 0.0], [2.9195, 2.9195, 0.0], [0.0, 0.0, 3.976762], [2.9195, 2.9195, 3.976762], [2.947965, -0.299713, 1.988381], [-0.062764, 2.703934, 1.988381], [2.891035, 0.299713, 5.965143], [0.062764, 3.135066, 5.965143]]}}], "superlattice": {"thicknesses_A": {"LaScO₃": 22.0, "Y₀.₅Bi₀.₅InO₃": 25.8}, "atoms_held": [1, 3, 6, 8, 11, 14, 17, 20, 23, 26, 29, 31, 34, 36, 39, 42, 45, 48, 51, 53, 56, 59, 63, 66, 70, 73, 76, 79, 82, 85, 89, 92, 95, 98, 102, 105, 108, 111, 115, 118], "structure_before_relaxing_A": {"symbols": ["O", "O", "O", "O", "O", "O", "O", "O", "O", "O", "O", "O", "O", "O", "O", "O", "O", "O", "O", "O", "O", "O", "O", "O", "O", "O", "O", "O", "O", "O", "O", "O", "O", "Sc", "Sc", "Sc", "Sc", "Sc", "Sc", "Sc", "Sc", "Sc", "Sc", "Sc", "La", "La", "La", "La", "La", "La", "La", "La", "La", "La", "La", "O", "O", "O", "O", "O", "O", "O", "O", "O", "O", "O", "O", "O", "O", "O", "O", "O", "O", "O", "O", "O", "O", "O", "O", "O", "O", "O", "O", "O", "O", "O", "O", "O", "O", "O", "O", "O", "O", "O", "In", "In", "In", "In", "In", "In", "In", "In", "In", "In", "In", "In", "In", "Y", "Y", "Y", "Bi", "Bi", "Bi", "Y", "Y", "Y", "Y", "Bi", "Bi", "Bi"], "cell": [[5.839, 0.0, 0.0], [0.0, 5.839, 0.0], [0.0, 0.0, 47.803295]], "positions": [[1.202129, 1.728747, 47.387451], [1.202129, 1.728747, 7.567553], [1.202129, 1.728747, 15.55095], [4.121629, 1.190753, 8.399241], [4.121629, 1.190753, 16.382638], [1.717371, 4.648247, 47.387451], [1.717371, 4.648247, 7.567553], [1.717371, 4.648247, 15.55095], [4.636871, 4.110253, 8.399241], [4.636871, 4.110253, 16.382638], [0.590585, 0.202235, 1.995849], [0.590585, 0.202235, 9.979246], [0.590585, 0.202235, 17.962643], [2.328915, 3.121735, 1.995849], [2.328915, 3.121735, 9.979246], [2.328915, 3.121735, 17.962643], [1.202129, 1.728747, 4.407543], [1.202129, 1.728747, 12.39094], [1.202129, 1.728747, 20.374337], [4.121629, 1.190753, 3.575854], [4.121629, 1.190753, 11.559251], [4.121629, 1.190753, 19.542648], [1.717371, 4.648247, 4.407543], [1.717371, 4.648247, 12.39094], [1.717371, 4.648247, 20.374337], [4.636871, 4.110253, 3.575854], [4.636871, 4.110253, 11.559251], [4.636871, 4.110253, 19.542648], [5.248415, 5.636765, 5.987548], [5.248415, 5.636765, 13.970945], [3.510085, 2.717265, 5.987548], [3.510085, 2.717265, 13.970945], [3.510085, 2.717265, 21.954342], [0.0, 0.0, -0.0], [0.0, 0.0, 7.983397], [0.0, 0.0, 15.966794], [2.9195, 2.9195, 7.983397], [2.9195, 2.9195, 15.966794], [0.0, 0.0, 3.991699], [0.0, 0.0, 11.975096], [0.0, 0.0, 19.958493], [2.9195, 2.9195, 3.991699], [2.9195, 2.9195, 11.975096], [2.9195, 2.9195, 19.958493], [2.965991, 5.59206, 1.995849], [2.965991, 5.59206, 9.979246], [2.965991, 5.59206, 17.962643], [5.792509, 2.67256, 1.995849], [5.792509, 2.67256, 9.979246], [5.792509, 2.67256, 17.962643], [2.873009, 0.24694, 5.987548], [2.873009, 0.24694, 13.970945], [0.046491, 3.16644, 5.987548], [0.046491, 3.16644, 13.970945], [0.046491, 3.16644, 21.954342], [1.106621, 1.799785, 23.391589], [1.106621, 1.799785, 31.345113], [1.106621, 1.799785, 39.298637], [3.927468, 1.046684, 24.413249], [3.927468, 1.046684, 32.366773], [3.927468, 1.046684, 40.320297], [3.927468, 1.046684, 0.470526], [1.911532, 4.792316, 23.472197], [1.911532, 4.792316, 31.425721], [1.911532, 4.792316, 39.379245], [4.732379, 4.039215, 24.493857], [4.732379, 4.039215, 32.447381], [4.732379, 4.039215, 40.400905], [4.732379, 4.039215, 0.551134], [0.801392, 0.252334, 25.931104], [0.801392, 0.252334, 33.884628], [0.801392, 0.252334, 41.838152], [2.146832, 3.318208, 25.931104], [2.146832, 3.318208, 33.884628], [2.146832, 3.318208, 41.838152], [1.106621, 1.799785, 28.470619], [1.106621, 1.799785, 36.424143], [1.106621, 1.799785, 44.377667], [3.927468, 1.046684, 27.448959], [3.927468, 1.046684, 35.402483], [3.927468, 1.046684, 43.356007], [1.911532, 4.792316, 28.390011], [1.911532, 4.792316, 36.343535], [1.911532, 4.792316, 44.297059], [4.732379, 4.039215, 27.368351], [4.732379, 4.039215, 35.321875], [4.732379, 4.039215, 43.275399], [5.037608, 5.586666, 21.954342], [5.037608, 5.586666, 29.907866], [5.037608, 5.586666, 37.86139], [5.037608, 5.586666, 45.814914], [3.692168, 2.520792, 29.907866], [3.692168, 2.520792, 37.86139], [3.692168, 2.520792, 45.814914], [0.0, 0.0, 23.942723], [0.0, 0.0, 31.896247], [0.0, 0.0, 39.849771], [2.9195, 2.9195, 23.942723], [2.9195, 2.9195, 31.896247], [2.9195, 2.9195, 39.849771], [2.9195, 2.9195, 0.0], [0.0, 0.0, 27.919485], [0.0, 0.0, 35.873009], [0.0, 0.0, 43.826533], [2.9195, 2.9195, 27.919485], [2.9195, 2.9195, 35.873009], [2.9195, 2.9195, 43.826533], [2.947965, 5.539287, 25.931104], [2.947965, 5.539287, 33.884628], [2.947965, 5.539287, 41.838152], [5.776236, 2.703934, 25.931104], [5.776236, 2.703934, 33.884628], [5.776236, 2.703934, 41.838152], [2.891035, 0.299713, 21.954342], [2.891035, 0.299713, 29.907866], [2.891035, 0.299713, 37.86139], [2.891035, 0.299713, 45.814914], [0.062764, 3.135066, 29.907866], [0.062764, 3.135066, 37.86139], [0.062764, 3.135066, 45.814914]]}, "structure_after_relaxing_A": {"symbols": ["O", "O", "O", "O", "O", "O", "O", "O", "O", "O", "O", "O", "O", "O", "O", "O", "O", "O", "O", "O", "O", "O", "O", "O", "O", "O", "O", "O", "O", "O", "O", "O", "O", "Sc", "Sc", "Sc", "Sc", "Sc", "Sc", "Sc", "Sc", "Sc", "Sc", "Sc", "La", "La", "La", "La", "La", "La", "La", "La", "La", "La", "La", "O", "O", "O", "O", "O", "O", "O", "O", "O", "O", "O", "O", "O", "O", "O", "O", "O", "O", "O", "O", "O", "O", "O", "O", "O", "O", "O", "O", "O", "O", "O", "O", "O", "O", "O", "O", "O", "O", "O", "In", "In", "In", "In", "In", "In", "In", "In", "In", "In", "In", "In", "In", "Y", "Y", "Y", "Bi", "Bi", "Bi", "Y", "Y", "Y", "Y", "Bi", "Bi", "Bi"], "cell": [[5.839, 0.0, 0.0], [0.0, 5.839, 0.0], [0.0, 0.0, 47.803295]], "positions": [[1.113314, 1.793526, 47.327023], [1.202129, 1.728747, 7.567553], [1.199772, 1.728701, 15.562384], [4.121629, 1.190753, 8.399241], [4.118082, 1.186559, 16.376339], [1.872723, 4.838189, 47.337871], [1.717371, 4.648247, 7.567553], [1.712832, 4.642825, 15.54568], [4.636871, 4.110253, 8.399241], [4.638365, 4.105164, 16.372618], [0.598789, 0.210566, 1.97217], [0.590585, 0.202235, 9.979246], [0.590002, 0.183295, 17.969942], [2.311025, 3.13638, 2.004524], [2.328915, 3.121735, 9.979246], [2.340401, 3.135921, 17.976553], [1.203486, 1.721157, 4.404426], [1.202129, 1.728747, 12.39094], [1.240734, 1.712175, 20.370525], [4.125664, 1.19439, 3.582463], [4.121629, 1.190753, 11.559251], [4.152898, 1.202245, 19.49513], [1.707915, 4.639744, 4.415275], [1.717371, 4.648247, 12.39094], [1.79299, 4.712211, 20.436263], [4.633055, 4.10849, 3.595739], [4.636871, 4.110253, 11.559251], [4.696783, 4.079261, 19.546044], [5.250037, 5.638628, 5.98683], [5.248415, 5.636765, 13.970945], [3.506837, 2.716223, 5.989228], [3.510085, 2.717265, 13.970945], [3.573383, 2.539169, 21.918444], [-0.017181, -0.02369, -0.04268], [0.0, 0.0, 7.983397], [-0.002876, -0.007904, 15.968423], [2.9195, 2.9195, 7.983397], [2.921696, 2.922664, 15.969004], [-0.000598, -0.013142, 3.988958], [0.0, 0.0, 11.975096], [-0.005617, 0.015916, 19.969759], [2.918929, 2.923119, 4.000736], [2.9195, 2.9195, 11.975096], [2.950666, 2.921758, 19.964266], [2.960616, 5.602427, 1.985202], [2.965991, 5.59206, 9.979246], [2.962539, 5.602035, 17.979474], [5.78083, 2.636663, 2.032169], [5.792509, 2.67256, 9.979246], [5.799085, 2.660768, 17.940046], [2.873565, 0.244945, 5.986897], [2.873009, 0.24694, 13.970945], [0.045672, 3.163788, 5.991241], [0.046491, 3.16644, 13.970945], [0.062393, 3.20639, 21.890259], [1.189338, 1.708283, 23.35749], [1.106621, 1.799785, 31.345113], [1.116028, 1.793207, 39.290935], [3.940907, 1.01317, 24.445108], [3.927468, 1.046684, 32.366773], [3.944387, 1.051461, 40.341001], [4.136236, 1.164052, 0.454176], [1.839181, 4.722403, 23.397684], [1.911532, 4.792316, 31.425721], [1.926787, 4.799435, 39.387072], [4.81355, 3.951604, 24.362566], [4.732379, 4.039215, 32.447381], [4.766039, 4.00962, 40.353527], [4.74139, 4.105354, 0.457239], [0.786033, 0.239687, 25.941471], [0.801392, 0.252334, 33.884628], [0.796772, 0.25371, 41.842575], [2.150992, 3.321316, 25.909467], [2.146832, 3.318208, 33.884628], [2.136501, 3.314429, 41.825719], [1.098798, 1.79729, 28.47719], [1.106621, 1.799785, 36.424143], [1.126903, 1.774303, 44.427118], [3.884458, 1.032739, 27.495408], [3.927468, 1.046684, 35.402483], [3.90754, 1.043886, 43.374424], [1.886033, 4.779839, 28.391553], [1.911532, 4.792316, 36.343535], [1.908228, 4.789508, 44.281143], [4.678069, 4.078165, 27.281597], [4.732379, 4.039215, 35.321875], [4.689849, 4.069145, 43.219291], [5.053478, 5.592334, 21.928835], [5.031247, 5.581749, 29.906309], [5.037608, 5.586666, 37.86139], [5.05482, 5.620499, 45.81551], [3.690766, 2.530122, 29.906034], [3.692168, 2.520792, 37.86139], [3.682618, 2.531732, 45.797339], [-0.004776, 0.01882, 23.938286], [0.0, 0.0, 31.896247], [0.006795, -0.000331, 39.849599], [2.915925, 2.892608, 23.918288], [2.9195, 2.9195, 31.896247], [2.919855, 2.917147, 39.846896], [2.949136, 2.962266, -0.025327], [-0.021763, 0.003928, 27.918729], [0.0, 0.0, 35.873009], [-0.008371, -0.006717, 43.827813], [2.912099, 2.922397, 27.914271], [2.9195, 2.9195, 35.873009], [2.906265, 2.92179, 43.814617], [2.927583, 5.546075, 25.963896], [2.947965, 5.539287, 33.884628], [2.942103, 5.537857, 41.847756], [5.783787, 2.718887, 25.897534], [5.776236, 2.703934, 33.884628], [5.761106, 2.705866, 41.826904], [2.822206, 0.316379, 21.942201], [2.88683, 0.304534, 29.892977], [2.891035, 0.299713, 37.86139], [2.893065, 0.306798, 45.764654], [0.070959, 3.132976, 29.918157], [0.062764, 3.135066, 37.86139], [0.062587, 3.101241, 45.874949]]}}, "run_times": ["r²SCAN relaxation of a strained layer in the DFT code, 4 runs (20 atoms): 38 to 91 s each on 16 vCPUs (AMD EPYC).", "r²SCAN bands and permittivity of a strained layer in the DFT code, 2 runs (20 atoms): 95 to 216 s each on 16 vCPUs (Intel Xeon).", "r²SCAN, HSE06, dielectric-dependent hybrid and spin–orbit levels of a strained layer in the DFT code, 2 runs (20 atoms): 152 to 217 s each on 16 vCPUs (AMD EPYC, Intel Xeon).", "r²SCAN relaxation of the superlattice (120 atoms): 446 s on 16 vCPUs (Intel Xeon)."]}